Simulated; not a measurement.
{"formula": "K2NHS2O6", "space_group": "C2/c", "property": "spin–orbit splittings at the band edges", "method": {"name": "r²SCAN with spin–orbit coupling", "program": "dft", "known_error": "In our tests on 11 semiconductors with no atom heavier than tellurium, r²SCAN's split-off energies were typically 5% under the measured ones (in Carrier and Wei, arXiv:cond-mat/0403409), while its gaps are usually too narrow, and its spin splittings have had only one test against measurement (Sakano et al., arXiv:1205.3005)."}, "notes": ["The bands, and so the gap, were made self-consistent with spin–orbit coupling, with no atom moved.", "The crystal has an inversion, which with time reversal keeps every level twofold, so no band's spins are split.", "Coordinates of k are in the reciprocal axes of the conventional cell.", "The remaining notes are on the crystal's structure and ground state.", "A real form can lie above another if it is made at high pressure or temperature. DFT can also misrank two forms, as r²SCAN puts rutile above anatase, and hcp Co above bcc.", "The gap in r²SCAN is typically 20 to 30% too narrow, by our tests."], "structure": {"cell": {"a": 12.408, "b": 7.608, "c": 7.069, "beta": 89.83}, "sites": [["K", "8f", 0.1568, 0.1355, 0.3615], ["N", "4e", 0, 0.5797, 0.25], ["H", "4e", 0, 0.4467, 0.25], ["S", "8f", 0.0996, 0.3245, 0.8674], ["O", "8f", 0.0536, 0.2351, 0.032], ["O", "8f", 0.1481, 0.1983, 0.7369], ["O", "8f", 0.1694, 0.4714, 0.9136]], "relaxed_in": "r²SCAN", "starting_structure": "a measured one from the Crystallography Open Database"}, "values": {"r²SCAN_gap_without_the_coupling_eV": 6.04, "r²SCAN_gap_with_the_coupling_eV": 6.04, "valence_top_at": "zone-boundary point k = (1, 0, 0)", "conduction_bottom_at": "Γ", "valence_spin_splitting_meV": 0, "valence_spin_splitting_coefficient_α_eV_Å": 0, "conduction_spin_splitting_meV": 0, "conduction_spin_splitting_coefficient_α_eV_Å": 0}, "ground_state": {"method": "r²SCAN", "program": "dft", "energy_above_hull_meV_per_atom": 55, "magnetic_order": "none"}, "notes_on_the_results": {"notes": ["Without the coupling, neither edge is a threefold level that lies clear of the other bands, so no split-off energy is given.", "The remaining notes are on the crystal's structure and ground state.", "Another structure of this formula, one from the Materials Project in space group Cc, lies 7 meV per atom below the crystal."]}, "run_times": {"this_property": ["r²SCAN+SOC single point with band energies (24 atoms, 30 k-points, with a search for the band edges over many further k-points): 19 s on 16 vCPUs (AMD EPYC)."]}}